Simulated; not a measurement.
{"formula": "NaCaCrH6", "space_group": "F-43m", "property": "magnetic ground state among collinear orders", "method": {"name": "r²SCAN", "program": "dft", "known_error": "On insulators without a U in our tests, it told rightly whether a magnet has a net moment or is an antiferromagnet in 124 of 135, missed measured ordered moments by 0.4 μB on average, and gave an order to 9 of 22 that really have none. Its competing phases and elements may have used any of our builds. Put on one zero, their energies agreed within 0.13 meV per atom in nine of ten, but about one magnetic run in fifty ended in another state."}, "notes": ["The moments are spins alone, and a site's is that within a sphere whose radius is about 0.4 of its atom's shortest bond."], "caution": "Some of these results are doubtful; see the notes after them.", "values": {"magnetic_order": "antiferromagnetic", "kind_of_order_is_decided_in_this_method": true, "net_moment_μB_per_formula_unit": 0.0, "site_moments_μB": {"Cr": [2.01, -2.01]}, "list_of_orders": [{"order": "the ground state's order (spins opposed in 2/3 of the Cr–Cr pairs at 5.12 Å and 1/3 at 7.23 Å)", "energy_meV_per_magnetic_atom": -7.0}, {"order": "spins opposed in 2/3 of the Cr–Cr pairs at 5.12 Å and none at 7.23 Å", "energy_meV_per_magnetic_atom": -6.9}, {"order": "spins opposed in half of the Cr–Cr pairs at 5.12 Å and all at 7.23 Å", "energy_meV_per_magnetic_atom": -5.3}, {"order": "parallel spins", "energy_meV_per_magnetic_atom": 0}]}, "structure": {"cell": {"a": 7.234}, "sites": [["Na", "4a", 0, 0, 0], ["Ca", "4b", 0.5, 0.5, 0.5], ["Cr", "4c", 0.25, 0.25, 0.25], ["H", "24g", 0.0146, 0.25, 0.25]], "relaxed_in": "r²SCAN", "starting_structure": "a calculated one, made by putting other elements into a structure from the Materials Project or the Crystallography Open Database and relaxing it with the learned potential PET-OMat"}, "ground_state": {"method": "r²SCAN", "program": "dft", "energy_above_hull_meV_per_atom": 0}, "notes_on_the_results": {"notes": ["By their coarse meshes of k-points, the list's energies can be several meV off.", "Spins are opposed in 2/3 of the Cr–Cr pairs at 5.12 Å and in 1/3 at 7.23 Å.", "This is the lowest state found from five collinear starts. The list's distances and energies, per Cr, are from rougher runs with fewer k-points, on the structure relaxed from parallel spins. With the full k-points, and relaxed only where that promised a gain, this state lies 6.9 meV per Cr below parallel spins. Relaxing this order promised next to no gain, so its structure is the one to which the parallel start relaxed. The list leaves out the state without moments, which lies at +2688.", "Without a U, the gap in r²SCAN of a compound with moments on an open d shell can be several times too narrow."]}}